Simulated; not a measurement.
{"formula": "GaAsO4", "space_group": "P3_121", "property": "point defect", "of": {"defect": "interstitial Ga"}, "method": {"name": "HSE06 supercell at one k-point, with the atoms held where r²SCAN left them after a search in PBEsol, and corrected for its size", "program": "VASP 6.6.1, with our DFT code for the band gap and the permittivities, and pydefect 0.10.1 for the correction", "known_error": "This sort of defect wasn't checked systematically, but donors' levels deeper than 0.1 eV were 0.3 eV from measured ones on average, and anion vacancies' 0.5 eV."}, "notes": ["Charges from +3 to +1 were calculated, in a supercell of 72 atoms whose images lie 10.0 Å apart. There, at one mean-value k-point, away from Γ, VASP relaxed nine defect structures with PBEsol, and then, with r²SCAN, the best at each charge that the defect held. A relaxation stops, often at its first step in the second functional, once it is predicted to gain under 4 meV more in the first or 8 meV in the second, and that gain is counted. One that runs out of steps may have up to 50 meV left. The size correction (after Kumagai and Oba) uses a static permittivity of 5.9 to 6.0 by axis.", "Only its likeliest places were calculated, so a lower one may have been missed. Only the nearest neighbours are listed, so longer bonds may be left out.", "The remaining notes are on the crystal's structure and ground state.", "The gap in r²SCAN is typically 20 to 30% too narrow, by our tests."], "caution": "Some of these results are doubtful; see the notes after them.", "values": {"host_band_gap_eV": 5.41, "stable_charges": [3, 1, 0], "further_charges_may_be_stable": true, "transition_levels": [{"charges": "+3/+1", "above_valence_band_eV": 3.11, "below_conduction_band_eV": 2.29}, {"charges": "+1/0", "above_valence_band_eV": 5.25, "below_conduction_band_eV": 0.16, "kind": "shallow donor"}]}, "structure": {"cell": {"a": 4.999, "c": 11.439}, "sites": [["Ga", "3a", 0.451, 0, "1/3"], ["As", "3b", 0.4491, 0, "5/6"], ["O", "6c", 0.0801, 0.6825, 0.2836], ["O", "6c", 0.1014, 0.7044, 0.7949]], "relaxed_in": "r²SCAN", "starting_structure": "a measured one from the Crystallography Open Database"}, "ground_state": {"method": "r²SCAN", "program": "our DFT code", "energy_above_hull_meV_per_atom": 0, "magnetic_order": "none"}, "notes_on_the_results": {"notes": ["VASP then ran HSE06 on three of the defect's structures and on the perfect cell, with the atoms held. Those are the states that were stable in r²SCAN or might become so, and the hybrid hasn't tested any other charge. The valence-band top is the perfect cell's highest level, moved by r²SCAN's step from its k-point to the true top, and the gap of 5.4 eV is HSE06's by our DFT code.", "As the Fermi level rises through the gap, the defect's charge goes from +3 to +1, then 0. (+3/+1) lies 3.11 eV above the valence-band top and 2.29 eV below the conduction-band bottom. It takes more than one electron at once (negative U), and there the charge +2 lies 0.11 eV higher. (+1/0) is shallow: no supercell had that charge, and a hydrogen-like model with a calculated band mass of 0.43 free-electron masses binds it by roughly 0.16 eV. No negative state was found to be stable in the gap.", "Counting from the valence-band top, the study from r²SCAN's energies, in the same gap, has (+3/+2) at 3.01 eV; (+2/+1) at 3.14 eV; (+1/0) shallow, about 0.16 eV from the conduction-band bottom by a hydrogen-like model.", "At a charge of +3, it has 5 O at 1.82 to 2.07 Å, and one Ga atom has moved 1.3 Å away from it. At a charge of +1, it has 2 O at 2.07 Å.", "No run was made at a charge of 0, so a deeper state there isn't ruled out. No run was made at a negative charge, since the search stops where PBEsol shows no level of the defect's own for more electrons, so such a state isn't ruled out. No search was made for a distortion that traps its electron on the host's atoms, and one so light is taken to stay free.", "A shallow level's depth isn't the hybrid's own, since the model takes its mass and permittivity from the study in r²SCAN. HSE06 often makes so wide a gap too narrow, by a few tenths of an eV or, in the widest, by over 2 eV, so levels may lie further from one edge or both than is given, and one just inside the true gap may be missed."]}, "run_times": {"this_property": ["Our DFT code, r²SCAN single point (18 atoms, 50 k-points): 8 s on 4 vCPUs (AMD EPYC 9R45).", "Our DFT code, HSE06 single point (18 atoms, 36 k-points): 29 s on 16 vCPUs (AMD EPYC).", "Our DFT code, r²SCAN single point with band energies (18 atoms, 72 k-points, bands at 4 k-points): 12 s on 4 vCPUs (Intel Xeon 6975P-C).", "Our DFT code, r²SCAN DFPT Γ-point phonons, permittivity and Born charges with their ground state (18 atoms, 50 k-points, further k-points of its own for the field's response): 1.8 min on 4 vCPUs (Intel Xeon 6975P-C).", "pydefect, finite-size charge corrections, 15 runs: 2 to 3 s each on 4 vCPUs, summing to 34 s.", "Its runs, timed or not, include those on the perfect crystal, and the semilocal search for the defect's structures."]}}